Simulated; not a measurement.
{"formula": "CaTiF5", "space_group": "C2/c", "property": "magnetic ordering temperature, exchange couplings and magnons", "method": {"name": "r²SCAN+U (U = 1.4 eV on Ti) fit to collinear orders' energies, with a classical Monte Carlo", "program": "The DFT code and UppASD 6.0.2", "known_error": "On oxides and fluorides with a U it was mostly too low, and came within a quarter of the measured ordering temperature for 7 of 9 in our first test but only 1 of 11 in a second, where it gave 0.1 to 2 times the measured one, and it was far too high for a ferromagnetic iodide."}, "notes": ["These values belong to the calculated collinear order, which may well not be the real one, and another order would have others.", "The couplings are from the energies of collinear orders, with the relaxed crystal held. 16 runs were made, in cells of up to 28 atoms. The k-meshes have 24 to 48 points.", "The Curie–Weiss temperature is much rougher than an ordering temperature, and can have the wrong sign where couplings compete.", "A coupling's neighbours are the number of such pairs that an atom of its first site has, on average.", "With the same couplings, quantum spins S would have mean-field and Curie–Weiss temperatures (S + 1)/S times as large as these classical ones.", "With a U the couplings and magnons may still be too strong. Classical spins order too low, which can hide that in the temperature.", "The remaining notes are on the crystal's structure and ground state.", "In our tests on five chlorides and bromides, the gap in r²SCAN with a U was up to 1.5 eV too narrow. We have tested no fluoride, whose gap may be several eV too narrow.", "r²SCAN+U can choose the wrong magnetic order, or give one to a crystal that really has none.", "A U can give moments to a compound with one d electron that really has none, as it does the metal SrVO₃, and VO₂, whose ions really pair."], "caution": "Some of these results are doubtful; see the notes after them.", "values": {"curie_temperature_K": null, "mean_field_temperature_K": 7.8, "curie_weiss_temperature_K": 7.8, "model_keeps_the_order": true, "magnon_bandwidth_meV": 8.1, "mean_spins_with_what_they_induce_μB": {"Ti": 1.0}, "chief_couplings": [{"pair": "Ti–Ti", "distance_Å": 3.84, "neighbours": 2, "J_meV": 1.01}, {"pair": "Ti–Ti", "distance_Å": 5.62, "neighbours": 2, "J_meV": 0.0}, {"pair": "Ti–Ti", "distance_Å": 6.61, "neighbours": 2, "J_meV": 0.0}, {"pair": "Ti–Ti", "distance_Å": 7.65, "neighbours": 4, "J_meV": 0.0}, {"pair": "Ti–Ti", "distance_Å": 7.68, "neighbours": 2, "J_meV": -0.01}]}, "structure": {"cell": {"a": 9.09, "b": 6.614, "c": 7.679, "beta": 114.9}, "sites": [["Ca", "4e", 0, 0.4579, 0.25], ["Ti", "4a", 0, 0, 0], ["F", "4e", 0, 0.0966, 0.25], ["F", "8f", 0.0115, 0.3013, 0.9688], ["F", "8f", 0.2295, 0.0211, 0.6192]], "relaxed_in": "r²SCAN+U (U = 1.4 eV on Ti)", "starting_structure": "a measured one from the Crystallography Open Database"}, "ground_state": {"method": "r²SCAN+U", "program": "dft", "energy_above_hull_meV_per_atom": 0, "magnetic_order": "ferromagnetic", "kind_of_order_is_decided_in_this_method": false}, "notes_on_the_results": {"notes": ["They are fitted to E = −Σ J e·e over pairs of unit vectors, so a positive J favours parallel spins. There are 7 couplings, out to 7.7 Å, which take in those of longer bonds. Of the couplings, 2 are too small to tell from none, and taken as none. The fit misses the energies by 0.00 meV per spin, where those energies span 2.0 meV per spin.", "All of one atom's couplings add up to: Ti +2.01 meV.", "This order isn't quite stable in the model, but cooling it in UppASD finds nothing that is lower by a thousandth of its energy.", "In a classical Monte Carlo (UppASD) it orders at 0.72 K, against 7.8 K in mean field. Its couplings of over a twentieth of the strongest join the spins only into chains. The Monte Carlo's figure then rests on what little holds the order together, and on the shape of the sample that was simulated, so it isn't given as a value. Whether and where the real crystal orders would also depend on quantum fluctuations and on the anisotropy, which is left out.", "The magnons are from linear spin-wave theory without anisotropy, and some spins twist almost freely, at least in one direction, so no stiffness is given for the long waves.", "The remaining notes are on the crystal's structure and ground state.", "The magnetic order is undecided, since the lowest states are too close to rank with confidence."]}, "run_times": {"this_property": ["r²SCAN+U single point, 2 runs (14 atoms, 48 k-points, spin-polarised): 17 to 37 s each on 4 vCPUs.", "r²SCAN+U single point, 14 runs (28 atoms, spin-polarised): from 8 s to 56 s (both of those: 24 k-points) on 16 vCPUs, summing to 7.7 min.", "UppASD, classical Heisenberg Monte Carlo temperature scan with the model's ground state and spin waves (2 spins and 12 couplings per cell, supercells of some thousands of spins): 29 s on 16 vCPUs (Intel Xeon).", "Together these used 2.2 vCPU-hours."]}}